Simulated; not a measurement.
{"formula": "EuAl2As2O7", "space_group": "R32", "property": "orbital make-up of the electronic states", "method": {"name": "r²SCAN, with Löwdin's projections of the states", "program": "our DFT code", "known_error": "In our tests on 61 crystals, our DFT code and VASP agreed within 0.05 eV on a centre and 1 point on a share nine times in ten, but another choice of orbitals often changes a share by 10 to 60% of itself, and typically moves a centre by 0.1 eV, or by 0.3 for an early metal's d and 0.7 for a metal's p."}, "notes": ["Our DFT code projects the states on free atoms' orbitals, made orthogonal by Löwdin's method, and our own script averages over energy, so counts and shares are approximate.", "A shell's centre is the mean energy of the middle 80% of its filled states, over all its element's atoms, and its marks are the means around their 10% and 90% points. Its count includes its share of the bonds, so a formally empty shell has one too.", "What a shell has below the lowest energy that is counted, as in the 2s bands of N, O and F, is left out, so its count can be short.", "Energies are from the valence-band top, and states are counted down to −12 eV, or −17 for As 4s. A shell may have gaps between its marks, so its centre is a mean and needn't be a level. Weight in a distant band can pull a mark far out, and the centre too.", "The shares of the highest filled and the lowest empty state are means over any states that are degenerate with them. Those within 0.3 eV can differ, since a flatter band nearby can outweigh that state.", "The rest of the states lies in shells that aren't named, such as most elements' outer s, or in no orbital, as between the atoms. Most metals' empty p shells aren't projected on, so their neighbours' counts and shares take in part of that weight.", "The d shell of Eu is wide enough to take in part of the neighbours' states, so its weight in the filled states can be too high.", "These states are calculated without spin–orbit coupling, which would split Eu 4f.", "The remaining notes are on the crystal's structure and ground state.", "r²SCAN can make the volume of a compound of divalent Eu 5% too small.", "r²SCAN puts europium's filled 4f states too high, so the real gap may be much wider than r²SCAN's.", "r²SCAN can choose the wrong magnetic order, or give one to a crystal that really has none."], "caution": "The crystal's structure or ground state is in some doubt; see the notes after the results.", "values": {"filled_shells": {"Eu 5d": {"electrons_per_atom": 0.7, "centre_eV": -6.7, "lower_mark_eV": -9.0, "upper_mark_eV": -4.5}, "Eu 4f": {"electrons_per_atom": 7.0, "centre_eV": -0.04, "lower_mark_eV": -0.1, "upper_mark_eV": 0.0}, "Al 3p": {"electrons_per_atom": 0.7, "centre_eV": -7.32, "lower_mark_eV": -8.8, "upper_mark_eV": -5.2}, "As 4s": {"electrons_per_atom": 1.3, "centre_eV": -10.5, "lower_mark_eV": -13.1, "upper_mark_eV": -4.0}, "As 4p": {"electrons_per_atom": 1.7, "centre_eV": -7.37, "lower_mark_eV": -9.2, "upper_mark_eV": -4.0}, "O 2p": {"electrons_per_atom": 4.8, "centre_eV": -6.55, "lower_mark_eV": -8.9, "upper_mark_eV": -4.6}}, "shares_within_0.3_eV_of_the_valence_band_top_percent": {"Eu 4f": 99}, "shares_within_0.3_eV_of_the_conduction_band_bottom_percent": {"As 4p": 49, "O 2p": 15, "Eu 5d": 12, "Al 3p": 4, "Eu 4f": 1, "As 4s": 1, "the rest": 19}, "shares_of_the_highest_filled_state_percent": {"Eu 4f": 99, "O 2p": 1}, "shares_of_the_lowest_empty_state_percent": {"As 4p": 49, "Eu 5d": 14, "O 2p": 13, "Al 3p": 5, "Eu 4f": 2, "the rest": 18}, "other_spins_edge_below_the_valence_band_top_eV": 3.87, "other_spins_edge_above_the_conduction_band_bottom_eV": 0.06, "top_and_bottom_have_opposite_spins": false}, "structure": {"cell": {"a": 5.196, "c": 23.513}, "sites": [["Eu", "3a", 0, 0, 0], ["Al", "6c", 0, 0, 0.428], ["As", "6c", 0, 0, 0.2285], ["O", "3b", 0, 0, 0.5], ["O", "18f", 0.0124, 0.4038, 0.9337]], "relaxed_in": "r²SCAN", "starting_structure": "a calculated one from the Open Quantum Materials Database"}, "ground_state": {"method": "r²SCAN", "program": "our DFT code", "energy_above_hull_meV_per_atom": 40, "magnetic_order": "ferromagnetic", "kind_of_order_is_decided_in_this_method": false}, "notes_on_the_results": {"notes": ["The remaining notes are on the crystal's structure and ground state.", "The magnetic order is undecided, since the lowest states are too close to rank with confidence."]}, "run_times": {"this_property": ["Our DFT code, r²SCAN single point with density of states (12 atoms, 7×7×7 k-mesh, 13×13×13 k-mesh for the density of states, spin-polarised): 2.1 min on 16 vCPUs (Intel Xeon)."]}}